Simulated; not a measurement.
{"formula": "BaCe2MnN4", "space_group": "Cmcm", "property": "band gap", "method": {"name": "HSE06, without phonons or spin–orbit coupling", "program": "dft", "known_error": "In our tests on 44 magnetic insulators of 3d metals, HSE06 missed the measured gap, mostly an edge of absorption, by 0.7 eV on average, and was usually too wide."}, "notes": ["Whether the gap is direct is judged in the zone of the magnetic cell, which is twice as large as the crystal's primitive cell and folds its bands.", "HSE06 can hold up moments and open a false gap in a compound that is really a metal, as many with one d electron or a mixed valence are.", "The remaining notes are on the crystal's structure and ground state.", "r²SCAN can choose the wrong magnetic order, or give one to a crystal that really has none."], "caution": "The crystal's structure or ground state is in some doubt; see the notes after the results.", "values": {"band_gap_eV": 0.9, "gap_type": "indirect", "least_direct_gap_eV": 1.13}, "structure": {"cell": {"a": 3.611, "b": 12.156, "c": 11.972}, "sites": [["Ba", "4c", 0, 0.0985, 0.25], ["Ce", "8f", 0, 0.3676, 0.0496], ["Mn", "4c", 0, 0.8292, 0.25], ["N", "4a", 0, 0, 0], ["N", "4c", 0, 0.4082, 0.25], ["N", "8f", 0, 0.2535, 0.6077]], "relaxed_in": "r²SCAN", "starting_structure": "a calculated one from the Alexandria database"}, "ground_state": {"method": "r²SCAN", "program": "dft", "energy_above_hull_meV_per_atom": 20, "band_gap_eV": 0.29, "magnetic_order": "antiferromagnetic"}, "notes_on_the_results": {"notes": ["The remaining notes are on the crystal's structure and ground state.", "Calculated moments can open a gap as narrow as this crystal's in one that is really a metal, as r²SCAN's do in TaSe₂, though a real gap may also be wider."]}, "run_times": {"this_property": ["HSE06 single point with band energies (32 atoms, 12 k-points, bands at 9 k-points, spin-polarised): 26 min on 16 vCPUs (Intel Xeon).", "PBEsol+U single point (32 atoms, 6 k-points, spin-polarised): 2.0 min on 4 vCPUs (Intel Xeon).", "HSE06 single point (32 atoms, 12 k-points, spin-polarised): 9.5 min on 16 vCPUs (Intel Xeon).", "Together these used 9.6 vCPU-hours."]}}